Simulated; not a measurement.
{"formula": "CsBa2LaBr8", "space_group": "Pmmm", "property": "relaxed structure and formation energy", "method": {"name": "r²SCAN+rVV10", "program": "dft"}, "notes": ["A learned potential took the relaxation's first steps, and DFT finished it. No distortion of lower symmetry was looked for, except any that an order of spins or orbitals brings, so the crystal may be unstable against one.", "The hull is built from a list of measured and predicted phases of these elements, in the same method. Most of those were relaxed by a learned potential and then loosely by DFT, which in a few left the potential's cell as it was.", "A label such as Br1 counts that element's sites, in the structure's order.", "The formation energy is relative to bcc Cs, bcc Ba, double hcp La and solid Br₂.", "Our list of phases has no other structure of this formula, so none was compared.", "The gap of a halide in r²SCAN+rVV10 is typically 25 to 35% too narrow, by our tests."], "structure": {"cell": {"a": 5.517, "b": 7.696, "c": 10.622}, "sites": [["Cs", "1a", 0, 0, 0], ["Ba", "2t", 0.5, 0.5, 0.2478], ["La", "1c", 0, 0, 0.5], ["Br", "2o", 0.5, 0.2656, 0], ["Br", "2p", 0.5, 0.2227, 0.5], ["Br", "4u", 0, 0.2529, 0.283]], "relaxed_in": "r²SCAN+rVV10", "before_relaxation": {"source": "a calculated one from the Alexandria database", "space_group": "P2/m", "cell": {"a": 5.602, "b": 10.822, "c": 7.816, "beta": 90.48}, "sites": [["Cs", "1a", 0, 0, 0], ["Ba", "2l", 0.5, 0.2478, 0.5], ["La", "1b", 0, 0.5, 0], ["Br", "2m", 0.4973, 0, 0.7321], ["Br", "2n", 0.498, 0.5, 0.2207], ["Br", "4o", 0.002, 0.2866, 0.7483]]}}, "values": {"formation_energy_eV_per_atom": -2.327, "energy_above_hull_meV_per_atom": 75, "cohesive_energy_eV_per_atom": 4.1, "band_gap_eV": 3.06, "gap_is_direct": false, "least_direct_gap_eV": 3.11, "density_g_per_cm3": 4.37, "volume_Å3_per_atom": 37.59, "magnetic_order": "none", "dimensions_of_bonding": 3, "is_polar": false, "nearest_neighbours_Å": {"La–Br": 3.02, "Ba–Br": 3.19, "Cs–Br": 3.43}, "neighbours": {"Cs": "8 Br (4 at 3.43 and 4 at 3.58 Å) [CsBr₈ cube]", "Ba": "8 Br (2 at 3.19, 4 at 3.37 and 2 at 3.42 Å) [BaBr₈ cube]", "La": "8 Br (4 at 3.02 and 4 at 3.25 Å) [LaBr₈ cube]", "Br1": "2 Ba at 3.19 Å and 2 Cs at 3.43 Å", "Br2": "2 La at 3.25 Å and 2 Ba at 3.42 Å", "Br3": "1 La at 3.02 Å, 2 Ba at 3.37 Å and 1 Cs at 3.58 Å"}, "lowest_mixture_of_other_formulas": [{"formula": "BaBr2", "space_group": "Pnma", "share_of_atoms": 0.5, "formation_energy_eV_per_atom": -2.556, "structure_is_from": "the Materials Project"}, {"formula": "Cs2LaBr5", "space_group": "Pnma", "share_of_atoms": 0.333, "formation_energy_eV_per_atom": -2.219, "structure_is_from": "the Materials Project"}, {"formula": "LaBr3", "space_group": "P6_3/m", "share_of_atoms": 0.167, "formation_energy_eV_per_atom": -2.301, "structure_is_from": "the Materials Project"}], "energy_above_that_mixture_meV_per_atom": 75}, "notes_on_the_results": {"notes": ["The crystal's relaxation began in space group P2/m with 12 atoms in the primitive cell, and ended within 0.03 Å of the higher symmetry of space group Pmmm.", "Through its 8 Br, Ba shares edges with 4 Ba and 4 La. Through its 8 Br, La shares edges with 8 Ba and 2 La. That count leaves out Cs.", "No moments survive from a start with parallel spins.", "The band gap is indirect, from the zone-boundary point k = (0, 0, 0.5) to the zone-boundary point k = (0.5, 0, 0). The least direct gap lies at the zone-boundary point k = (0, 0, 0.5). Here k is in the reciprocal axes of the conventional cell."], "on_the_method": {"known_error": "On compounds with a large volume per atom in our tests, it missed measured formation enthalpies by 0.06 eV per atom and volumes by 1.7% on average. Its competing phases and elements may have used any of our builds. Put on one zero, their energies agreed within 0.13 meV per atom in nine of ten, but about one magnetic run in fifty ended in another state."}}, "run_times": {"relaxation_and_ground_state": ["The learned potential PET-MAD, first guess at the structure, which DFT may not use (12 atoms): 19 s on 4 vCPUs (AMD EPYC).", "r²SCAN+rVV10 single point (12 atoms, 24 k-points, spin-polarised): 10 s on 4 vCPUs (AMD EPYC).", "r²SCAN+rVV10 relaxation, 2 runs (12 atoms): 6 s (24 k-points, 7 steps) and 17 s (96 k-points, 2 steps) on 16 vCPUs.", "r²SCAN+rVV10 single point with band energies, 2 runs (12 atoms, 24 k-points): 4 s (bands at 35 k-points) and 6 s (bands at 76 k-points) on 16 vCPUs (AMD EPYC).", "Together these used 11 vCPU-minutes."]}}